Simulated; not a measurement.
{"formula": "Li3Cu4Ga2", "space_group": "P-3m1", "property": "optical response and colour of a metal", "method": {"name": "r²SCAN", "program": "dft", "known_error": "In our tests on 21 metals, its reflectance near 633 nm missed the measured one by 4 percentage points in the median, but by 19 to 28 in copper, TiN and AuAl₂, and in an earlier test by 38 in VN."}, "notes": ["The spectrum is that of independent particles, without local fields or spin–orbit coupling. The free electrons' damping isn't calculated, but taken as 0.1 eV. The transitions between bands are smeared by 0.1 eV, and their lifetimes, which would smooth peaks and dips, are left out.", "A reflectance is a flat surface's at normal incidence, and the colour is that of its mirror reflection in daylight. They and ε are means over polarisations. The film is free-standing and has that mean ε, and the sunlight is AM1.5G. The sphere is far smaller than the wavelength, and a value for a range is a mean over photon energy. The dip is the lowest clear local minimum from 390 to 750 nm, and its place is only rough.", "r²SCAN puts the filled d bands of Cu too high, so any transitions from them begin too low, in a true metal by some tenths of an eV.", "The lowest plasmon is taken as the first energy at which ε₁ rises through zero with an ε₂ under 2, or under 5 if that zero is sharp. The strongest peak of energy loss can lie far higher. Over 8 eV ε₁ often grazes zero, so the plasmon can be many eV wide, and another zero could have counted. Its energy hasn't been tested against measurement."], "structure": {"cell": {"a": 4.119, "c": 7.686}, "sites": [["Li", "1a", 0, 0, 0], ["Li", "2d", "1/3", "2/3", 0.4397], ["Cu", "2c", 0, 0, 0.3296], ["Cu", "2d", "1/3", "2/3", 0.1123], ["Ga", "2d", "1/3", "2/3", 0.7845]], "relaxed_in": "r²SCAN", "starting_structure": "a calculated one from the Alexandria database"}, "values": {"unscreened_plasma_energy_of_free_electrons_eV": 7.58, "least_unscreened_plasma_energy_over_polarisations_eV": 6.26, "polarisation_of_plasmon_and_onset": "across c", "lowest_plasmon_eV": 13.84, "interband_onset_eV": null, "reflectance_percent": {"450 nm": 55, "550 nm": 87, "633 nm": 90, "650 nm": 91}, "permittivity_at_633_nm": {"ε1": -17, "ε2": 4.1}, "dip_in_reflectance": {"wavelength_nm": 400, "reflectance_percent": 28}, "interband_ε2": {"0.5 eV": 100, "0.75 eV": 39, "1 eV": 21, "1.25 eV": 14, "1.5 eV": 9.4, "2 eV": 3.2, "3 eV": 3.8, "5 eV": 6.2}, "plasmonic_quality_−ε1/ε2_at_633_nm": 4.2, "colour_CIELAB": {"L*": 94, "a*": -7, "b*": 24, "C*": 25}, "sunlight_absorbed_by_an_opaque_piece_percent": 17, "daylight_through_a_10_nm_film_percent": 53, "width_of_hyperbolic_range_eV": 0.0, "absorption_of_a_small_sphere_in_water_um2_per_um3": {"400 to 700 nm": 39, "700 to 1350 nm": 1.3}, "mean_interband_ε2_from_800_to_2500_nm": 30}, "ground_state": {"method": "r²SCAN", "program": "dft", "energy_above_hull_meV_per_atom": 24, "magnetic_order": "none"}, "notes_on_the_results": {"notes": ["The free electrons' plasma energy is 7.58 eV (8.2 across c and 6.3 along c). The plasmon is given for light polarised across c, where the crystal conducts best. That polarisation's ε₁ first rises through zero at 3.01 eV, but with an ε₂ of 4.3 that is too damped to count as a plasmon. With such a loss a zero counts only if its width is under a fifth of its energy, and this one's width is 0.98 eV. The lowest zero that is sharp, or has little loss, is the plasmon at 13.84 eV.", "Up to 8 eV, the mean ε₂ of the transitions between bands has a local peak of 9.4 at 4.3 eV. For light polarised across c, the ε₂ of the transitions between bands is already over 1 at 0.3 eV, the lowest energy that is looked at, so no onset is given. A clear window, in which it stays under 1 just above the plasmon, is looked for only where the plasmon lies under 5 eV.", "At 633 nm, depending on the polarisation, it reflects 92% across c and 86% along c, a contrast of 6 points.", "Between 0.5 and 5 eV, a small sphere of it in water absorbs with its most prominent peak at 2.70 eV, where its cross-section for each volume is 110 μm² per μm³ and ε is −3.5 + 2.4i for the polarisation that absorbs most. The sphere's plasmon needs ε₁ near −3.5 and a small ε₂.", "From 3.76 eV to 4.22 eV, ε₁ is negative for one polarisation and positive for another, and that is the widest of several such stretches. But to count as hyperbolic it has to be larger in size than ε₂ in both, and no such range is 0.05 eV wide. Within that stretch it comes nearest at 3.90 eV, where ε is −0.89 + 9.2i across c and 0.94 + 9.2i along c."]}, "run_times": {"this_property": ["r²SCAN single point with independent-particle optics (9 atoms, 648 k-points, 95 bands, k·p interpolation between the k-points): 92 s on 4 vCPUs (Intel Xeon)."]}}